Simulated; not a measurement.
{"material": "amorphous Al₇₆Hf₁₇Si₇ oxynitride with 8% N", "nominal_atomic_percent": {"Al": 29.71, "Hf": 6.65, "N": 4.87, "O": 56.03, "Si": 2.74}, "how_its_cells_were_made": "The learned potential PET-MAD-S 1.6 cooled 6 melts of about 101 atoms (starting temperature 3100 to 3800 K) at 69 to 83 K/ps, with its pressure corrected to DFT's, to 45% of their starting temperature, and then to 300 K in a few ps. VASP, in r²SCAN+rVV10 without spin, then relaxed each glass's atoms and volume at 0 K. Springs kept the hot anions from pairing. So fast a quench leaves more disorder than a real glass has, and the composition may really crystallise or unmix.", "cells": 6, "density": {"method": "The volume that VASP's r²SCAN+rVV10 gave after the learned potential's quench.", "known_error": "It was 4% from the measured density (root mean square) in 45 oxide glasses and dense films.", "g_per_cm3": 4.56}, "thermal_conductivity": {"method": "Calculated by the harmonic theory of Allen and Feldman, in r²SCAN+rVV10 without spin, by our plane-wave PAW DFT code. That relaxed each cell's atoms again at its volume, to 0.003 eV/Å, and found its force constants by perturbation theory, at 500 eV and Γ. They were interpolated to 4×4×4 wavevectors, with the long-ranged forces of the Born charges. A mode's diffusivity sums its couplings to the others by the heat flux, and we gave that sum's delta function a Gaussian's standard deviation of 1.4 to 1.6 meV, which is four spacings of the lower half of the modes. The modes have Bose–Einstein statistics, and the structure is frozen at every temperature. Anharmonicity, the long free paths of sound waves, any electrons' heat and a film's interfaces are left out.", "known_error": "It usually reads low, and it failed its check on films. For about 55 bulk oxide glasses at room temperature, it gave a median 0.8 of the measured value, and 0.65 to 1.1 for eight in ten. About a quarter of those were measured as diffusivities, which we multiplied by our own heat capacities. For 19 oxide and nitride films the median was 0.8 too, but that range was 0.5 to 1.6, and it predicted the changes between one laboratory's films no better than assuming none. In–Zn and In–Ga–Zn oxides read 0.45 to 0.75, and no oxide of Hf or Zr could be checked. Other temperatures are nearly unchecked, and the cold values can be much lower still, as Si₃N₄'s was at 100 K.", "numerical_tests": "In tests on three to fourteen oxide cells each, other k-points, a higher cutoff or HSE06 moved the value at 300 K by under 2%. Twice the atoms moved Al₂O₃'s by 2%, and SiO₂'s by −1 ± 8%. VASP's force constants, with our own sum, agreed within 3% in two cells.", "cautions": ["Some of these results are doubtful; see the notes after them."], "at_300_k_w_per_m_k": 1.12, "its_standard_error_over_the_cells": 0.02, "by_cell_at_300_k_w_per_m_k": {"1": 1.1, "2": 1.11, "3": 1.18, "4": 1.06, "5": 1.07, "6": 1.17}, "thermal_diffusivity_at_300_k_mm2_per_s": 0.452, "by_temperature_w_per_m_k": {"100 K": 0.42, "150 K": 0.666, "200 K": 0.862, "250 K": 1.01, "300 K": 1.12, "400 K": 1.26, "500 K": 1.34, "600 K": 1.39}, "notes_on_the_results": {"cautions": ["In cell 5, some interpolated modes away from Γ are imaginary, and are left out.", "In cell 5, halving or doubling the Gaussian changes the value at 100 K by 20%."]}}, "minimum_thermal_conductivity": {"method": "Cahill and Pohl's formula, for comparison, with the speeds of sound from Voigt's averages of VASP's r²SCAN+rVV10 elastic constants. For those a learned potential proposed how the ions follow a strain.", "known_error": "For about 75 oxides and nitrides, the value at 300 K was a median 1.0 times the measured one, and 0.7 to 1.6 for eight in ten. Such cells' Young's moduli average about a fifth under the measured ones, so the speeds are probably a tenth low.", "longitudinal_and_transverse_speeds_km_per_s": [6.8, 3.77], "at_300_k_w_per_m_k": 1.3, "at_high_temperature_w_per_m_k": 1.6}, "thermodynamics": {"method": "Our harmonic sums over the same r²SCAN+rVV10 modes of our DFT code, at constant volume.", "known_error": "They weren't checked against measurements. They leave out anharmonicity, expansion, the glass transition and the configurational entropy.", "heat_capacity_j_per_g_k": {"100 K": 0.166, "150 K": 0.284, "200 K": 0.389, "250 K": 0.475, "300 K": 0.543, "400 K": 0.636, "500 K": 0.692, "600 K": 0.727}, "vibrational_entropy_at_300_k_j_per_k_and_mole_of_atoms": 14.2, "zero_point_energy_mev_per_atom": 88.0}, "vibrations": {"method": "Our sums over the same harmonic r²SCAN+rVV10 modes and Allen–Feldman diffusivities of our DFT code, with the cells pooled. A participation ratio is 1 where all atoms share a mode's energy equally.", "known_error": "They weren't checked against measurements. In four cells of various glasses, VASP's wavenumbers agreed within about 5 cm⁻¹ (root mean square). So small a cell describes the lowest band poorly, and overstates a localised mode's participation ratio.", "columns": ["per cent of the modes", "their mean diffusivity in mm²/s", "per cent of the conductivity at 300 K", "their mean participation ratio at Γ", "per cent of the infrared intensity at Γ, by the Born charges of every cell"], "by_wavenumber_per_cm": {"0 to 100": [3.8, 0.832, 10.5, 0.13, 0.5], "100 to 200": [11.2, 0.503, 18.1, 0.31, 2.6], "200 to 300": [14.0, 0.515, 21.6, 0.47, 5.4], "300 to 400": [14.3, 0.479, 18.4, 0.45, 10.3], "400 to 500": [12.8, 0.43, 12.8, 0.44, 14.8], "500 to 600": [12.3, 0.356, 8.6, 0.41, 17.4], "600 to 700": [10.4, 0.286, 4.8, 0.34, 18.5], "700 to 800": [9.2, 0.254, 3.0, 0.27, 15.8], "800 to 900": [7.0, 0.248, 1.7, 0.2, 8.1], "900 to 1000": [3.0, 0.172, 0.4, 0.09, 3.3], "1000 to 1100": [1.4, 0.086, 0.1, 0.04, 2.3], "1100 to 1200": [0.3, 0.055, 0.0, 0.03, 1.0]}}, "dielectric_response": {"method": "Perturbation theory in r²SCAN+rVV10 by our DFT code, on a shifted 2×2×2 mesh, with the ions' part from the harmonic modes at Γ. One soft mode can dominate that part in a cell, so these are medians over every cell.", "known_error": "These weren't themselves checked against measurements. In 356 oxide cells both constants were a median 2% above those of a method in VASP, whose static constant erred by about 25% against measured oxides. That one was 1.6 to 1.8 times too high for five of nine films with much La or Zr, and only 0.4 to 0.6 of the four highest measured constants, those of Nb₂O₅, SrTa₂O₆, LaLuO₃ and a bismuth borate.", "electronic_dielectric_constant": 3.23, "static_dielectric_constant": 11.0, "mean_born_charges_e": {"Al": 2.84, "Hf": 4.52, "N": -2.29, "O": -2.0, "Si": 3.22}}, "run_times": ["r²SCAN+rVV10 relaxation, perturbation theory with a field and Allen–Feldman sums in our DFT code, 6 runs (97 to 105 atoms): 378 to 547 s each on 16 vCPUs (AMD EPYC)."]}